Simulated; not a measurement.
{"formula": "Ca5Bi2As", "space_group": "Pnma", "property": "relaxed structure and formation energy", "method": {"name": "r²SCAN+rVV10", "program": "our DFT code", "known_error": "On compounds with a large volume per atom in our tests, it missed measured formation enthalpies by 0.06 eV per atom and volumes by 1.7% on average. Its competing phases and elements may have used any of our builds. Put on one zero, their energies agreed within 0.13 meV per atom in nine of ten, but about one magnetic run in fifty ended in another state."}, "notes": ["A learned potential took the relaxation's first steps, and DFT finished it. No distortion of lower symmetry was looked for, except any that an order of spins or orbitals brings, so the crystal may be unstable against one.", "The values with spin–orbit coupling rest on a further run, with no atom moved and the spins started along c. All the others leave it out. In our tests on six compounds, our DFT code and VASP differed by 0.01 eV per atom on average in the coupling's effect on the formation energy.", "Without spin–orbit coupling, which lowers free atoms of Tl, Pb, Bi and Po, the cohesive energy is too high.", "A label such as Ca1 counts that element's sites, in the structure's order.", "The formation energy is relative to fcc Ca, rhombohedral Bi and grey As.", "Our list of phases has no other structure of this formula, so none was compared.", "Its gap is called direct or indirect in the zone of the magnetic cell, which is twice as large as the crystal's primitive cell and folds its bands.", "r²SCAN+rVV10 can choose the wrong magnetic order, or give one to a crystal that really has none."], "caution": "Some of these results are doubtful; see the notes after them.", "structure": {"cell": {"a": 12.483, "b": 9.382, "c": 8.201}, "sites": [["Ca", "4c", 0.0032, 0.25, 0.0443], ["Ca", "4c", 0.2157, 0.25, 0.3339], ["Ca", "4c", 0.2947, 0.25, 0.8648], ["Ca", "8d", 0.0704, 0.0397, 0.6859], ["Bi", "8d", 0.1714, 0.5124, 0.07], ["As", "4c", 0.4845, 0.25, 0.0755]], "relaxed_in": "r²SCAN+rVV10", "before_relaxation": {"source": "a guess, made by putting other elements into another crystal's structure, and relaxing or resizing it with learned potentials", "space_group": "Pnma", "cell": {"a": 12.68, "b": 9.39, "c": 8.236}, "sites": [["Ca", "4c", 0.0015, 0.25, 0.0489], ["Ca", "4c", 0.2139, 0.25, 0.3338], ["Ca", "4c", 0.2992, 0.25, 0.8616], ["Ca", "8d", 0.0728, 0.0374, 0.6845], ["Bi", "8d", 0.1708, 0.5102, 0.065], ["As", "4c", 0.4876, 0.25, 0.0705]]}}, "values": {"formation_energy_eV_per_atom": -1.169, "energy_above_hull_meV_per_atom": 0, "cohesive_energy_eV_per_atom": 3.57, "band_gap_eV": 0.75, "gap_is_direct": false, "least_direct_gap_eV": 0.79, "density_g_per_cm3": 4.79, "volume_Å3_per_atom": 30.01, "magnetic_order": "antiferromagnetic", "kind_of_order_is_decided_in_this_method": true, "net_moment_μB_per_formula_unit": 0.0, "formation_energy_with_spin_orbit_eV_per_atom": -1.152, "band_gap_with_spin_orbit_eV": 0.7, "dimensions_of_bonding": 3, "is_polar": false, "nearest_neighbours_Å": {"Ca–As": 2.93, "Ca–Bi": 3.24}, "neighbours": {"Ca1": "1 As at 3.13 Å and 4 Bi (2 at 3.24 and 2 at 3.26 Å)", "Ca2": "1 As at 2.98 Å and 4 Bi (2 at 3.27 and 2 at 3.32 Å)", "Ca3": "1 As at 2.93 Å and 4 Bi (2 at 3.32 and 2 at 3.36 Å)", "Ca4": "2 As at 2.95 and 3.10 Å, 3 Bi (1 at 3.37, 1 at 3.43 and 1 at 3.63 Å) and 4 Ca at 3.60 to 3.73 Å", "Bi": "9 Ca at 3.24 to 3.63 Å", "As": "7 Ca at 2.93 to 3.13 Å"}, "shortest_distances_of_other_pairs_Å": {"Ca–Ca": 3.56}, "lowest_mixture_of_other_formulas": [{"formula": "Ca5Bi3", "space_group": "Pnma", "share_of_atoms": 0.667, "formation_energy_eV_per_atom": -1.048, "structure_is_from": "the Materials Project"}, {"formula": "Ca5As3", "space_group": "P6_3/mcm", "share_of_atoms": 0.333, "formation_energy_eV_per_atom": -1.325, "structure_is_from": "the Materials Project"}], "energy_above_that_mixture_meV_per_atom": -29}, "notes_on_the_results": {"notes": ["The hull is built from a list of measured and predicted phases of these elements, in the same method. Most of those were relaxed by a learned potential and then loosely by DFT, which in a few left the potential's cell as it was. Unlike the crystal, the competing phases and elements weren't searched for opposed orders of spins that no one atom holds, which could lower some of them.", "The relaxed crystal is itself among the listed phases, one built by analogy with a form of Sr₅Bi₂As.", "Each spin is spread over several atoms or lies between them. The spin density's absolute value adds up to 0.94 μB per formula unit, and the moments within atomic spheres, without their signs, to 0.23. The state that counts as parallel spins has a net moment of 1.00 μB per formula unit.", "Spin–orbit coupling changes the gap by at most a third, and on average narrows the direct gaps by under a third of the least one, so the bands are taken not to be inverted by it. Its band edges weren't searched for again with spin–orbit coupling, so its gap with that may be too wide.", "Another opposed order of its spins, which wasn't relaxed, may lie as low, and would have somewhat different moments and bands."]}, "run_times": {"relaxation_and_ground_state": ["The learned potential PET-MAD, first guess at the structure, which DFT may not use (32 atoms): 13 s on 4 vCPUs (AMD EPYC).", "Our DFT code, r²SCAN+rVV10 single point, 17 runs: from 14 s (32 atoms, 18 k-points, light settings) to 84 s (32 atoms, 54 k-points, spin-polarised) on 16 vCPUs, summing to 9.9 min.", "Our DFT code, r²SCAN+rVV10 relaxation, 3 runs (32 atoms): from 39 s (24 k-points, 4 steps) to 76 s (24 k-points, spin-polarised, 5 steps) on 16 vCPUs (Intel Xeon), summing to 2.7 min.", "Our DFT code, r²SCAN+rVV10 single point, 24 runs (spin-polarised): from 38 s (32 atoms, 8 k-points, light settings) to 9.4 min (32 atoms, 54 k-points) on 4 vCPUs (Intel Xeon), summing to 63 min.", "Our DFT code, r²SCAN+rVV10 single point, 7 runs (64 atoms, spin-polarised): from 2.3 min (3×3×3 k-mesh) to 7.7 min (4×4×4 k-mesh) on 16 vCPUs (Intel Xeon), summing to 30 min.", "Our DFT code, r²SCAN+rVV10 single point with band energies, 4 runs (64 atoms, spin-polarised): from 4.3 min (9 k-points, bands at 11 k-points) to 36 min (3×3×3 k-mesh, bands at 61 k-points) on 16 vCPUs (Intel Xeon), summing to 57 min.", "Our DFT code, r²SCAN+rVV10+SOC single point with band energies (64 atoms, 9 k-points, bands at 11 k-points): 81 min on 32 vCPUs (Intel Xeon).", "Together these used 74 vCPU-hours."]}}